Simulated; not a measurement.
{"formula": "Rb4CaCl6", "space_group": "R-3c", "property": "band gap", "method": {"name": "HSE06, without phonons or spin–orbit coupling, but for the values that name the coupling", "program": "dft"}, "values": {"band_gap_eV": 6.45, "gap_type": "direct", "valence_top_at": "Γ", "conduction_bottom_at": "Γ", "least_direct_gap_eV": 6.45, "band_gap_with_spin_orbit_eV": 6.41}, "structure": {"cell": {"a": 12.448, "c": 15.629}, "sites": [["Rb", "6a", 0, 0, 0.25], ["Rb", "18e", 0.3725, 0, 0.25], ["Ca", "6b", 0, 0, 0], ["Cl", "36f", 0.0284, 0.1908, 0.3987]], "relaxed_in": "r²SCAN+rVV10", "starting_structure": "a calculated one from the Alexandria database"}, "ground_state": {"method": "r²SCAN+rVV10", "program": "dft", "energy_above_hull_meV_per_atom": 0, "band_gap_eV": 5.66, "magnetic_order": "none"}, "notes_on_the_results": {"notes": ["The gap with spin–orbit coupling is HSE06's, less the 0.04 eV that the coupling takes from the gap in r²SCAN on this structure."], "on_the_method": {"known_error": "In our tests on 19 halides to which it gave over 6 eV, HSE06 was 2 eV narrower than the measured gap on average."}}, "run_times": {"this_property": ["HSE06 single point with band energies (22 atoms, 3×3×3 k-mesh, bands at 3 k-points): 43 s on 32 vCPUs (Intel Xeon).", "r²SCAN single point, 2 runs (22 atoms): 10 s (3×3×3 k-mesh) and 23 s (54 k-points) on 4 vCPUs (Intel Xeon).", "r²SCAN single point with band energies, 2 runs (22 atoms, 3×3×3 k-mesh): 9 s (bands at 27 k-points) and 11 s (bands at 14 k-points) on 16 vCPUs (Intel Xeon).", "r²SCAN+SOC single point with band energies (22 atoms, 3×3×3 k-mesh, with a search for the band edges over many further k-points): 21 s on 16 vCPUs (Intel Xeon).", "Together these used 36 vCPU-minutes.", "Of these, the runs added for a study of the band edges with spin–orbit coupling (methods run: r²SCAN, r²SCAN+SOC) used 13 vCPU-minutes.", "A calculation may also rest on runs that weren't added for it."]}}